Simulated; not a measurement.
{"formula": "As2Se3", "space_group": "P-1", "property": "point defect", "of": {"defect": "N on Se's site", "site": ["Se", "2i", 0.3219, 0.7824, 0.8853]}, "method": {"name": "r²SCAN+rVV10 supercell at one k-point, searched from several starting structures in PBEsol, corrected for its size, and set against HSE06's band edges", "program": "VASP 6.6.1, with our DFT code for the band edges and the permittivity, and pydefect 0.10.1 for the correction", "known_error": "Twenty-four acceptors' levels were 0.26 eV from measured ones on average, and mostly too deep, and localised holes were up to 0.8 eV too deep; formation energies were 0.5 eV off for Schottky and Frenkel pairs, nearly all in halides, and a like calculation of neutral oxygen vacancies was 0.8 eV off."}, "notes": ["Charges from +1 to −1 were calculated, in a supercell of 60 atoms whose images lie 11.0 Å apart. There, at one mean-value k-point, away from Γ, VASP relaxed twelve defect structures with PBEsol, and then, with r²SCAN+rVV10, the best at each charge that the defect held. A relaxation stops, often at its first step in the second functional, once it is predicted to gain under 4 meV more in the first or 8 meV in the second, and that gain is counted. One that runs out of steps may have up to 50 meV left. The size correction (after Kumagai and Oba) uses a static permittivity of 7.2 to 10.2 by axis. Of three sites it is on the one that is lowest at a charge of −1, by 0.07 and 0.15 eV in PBEsol. Its other charges were started only there, and on another site its levels may differ. Of the six sites that Se has, only three were calculated.", "N₂ is taken as no richer than at 1000 K and 1 bar, and all else is at 0 K.", "Only the nearest neighbours are listed, so longer bonds may be left out.", "The remaining notes are on the crystal's structure and ground state.", "The gap in r²SCAN+rVV10 is typically 20 to 30% too narrow, by our tests."], "caution": "Some of these results are doubtful; see the notes after them.", "structure": {"cell": {"a": 6.063, "b": 9.103, "c": 10.547, "alpha": 102.12, "beta": 102.63, "gamma": 89.73}, "sites": [["As", "2i", 0.0573, 0.1292, 0.1643], ["As", "2i", 0.1786, 0.8173, 0.3373], ["As", "2i", 0.3925, 0.6878, 0.6667], ["As", "2i", 0.3942, 0.3701, 0.8275], ["Se", "2i", 0.0545, 0.2848, 0.8804], ["Se", "2i", 0.0854, 0.0779, 0.3829], ["Se", "2i", 0.2316, 0.3792, 0.2438], ["Se", "2i", 0.2604, 0.4275, 0.6104], ["Se", "2i", 0.3219, 0.7824, 0.8853], ["Se", "2i", 0.4955, 0.881, 0.2551]], "relaxed_in": "r²SCAN+rVV10", "starting_structure": "a guess, made by putting other elements into another crystal's structure, and relaxing or resizing it with learned potentials"}, "values": {"host_band_gap_eV": 1.9, "stable_charges": [0, -1], "further_charges_may_be_stable": true, "transition_levels": [{"charges": "0/-1", "above_valence_band_eV": 0.36, "below_conduction_band_eV": 1.54, "kind": "hole localised at the defect"}], "formation_energy_with_fermi_level_at_valence_band_top_eV": {"+1": 3.25, "0": 3.03, "-1": 3.38}, "formation_energy_with_fermi_level_in_mid_gap_eV": 2.43, "growth_for_these_energies": {"favours_the_defect": "most", "chemical_potentials_from_elements_at_0_K_eV": {"N": -1.03, "Se": -0.14}, "in_equilibrium_with": ["N₂ gas at 1000 K and 1 bar", "solid As₄Se₄ from the Materials Project"]}, "unpaired_electrons": {"0": 1, "-1": 0}}, "ground_state": {"method": "r²SCAN+rVV10", "program": "our DFT code", "energy_above_hull_meV_per_atom": 21, "magnetic_order": "none"}, "notes_on_the_results": {"notes": ["Aligned by the mean electrostatic potential, HSE06's valence-band top lies 0.22 eV below r²SCAN+rVV10's, and its conduction-band bottom 0.27 eV above r²SCAN+rVV10's, whose gap is 1.41 eV with the supercell's settings. Unless it is said below, a deep level stays put while those edges move, so its depth changes by that edge's shift.", "At the level (0/−1) the hole is localised on and around one N (one with 2 As neighbours). Its energy is taken from the orbital that it empties, in the distorted cell with that orbital filled, since r²SCAN would spread it out, and moves with the valence-band top from r²SCAN to HSE06. In our tests holes that spread this far over their neighbours came out 0.2 to 0.3 eV too deep in a cell of the usual size. It isn't known whether the defect can turn positive, since no starting structure put a second hole into the first one's distortion.", "At a charge of −1, it has 2 As at 1.76 to 1.80 Å, where Se had 2 As at 2.42 Å, and lies 0.5 Å off the site. At a charge of 0 the defect has the localised hole. 32% of its orbital is on one N, with 44% in all on three Se and 7% on one As, up to 6.4 Å away. The N's 2 bonds to As, of 1.76 to 1.80 Å, lengthen by 0.03 Å. The N moves 0.24 Å relative to those neighbours.", "At a charge of +1 it or the atoms near it can rearrange, but the best such structure that was found misses being stable by 0.23 eV where it comes nearest: it has 2 As at 1.87 to 1.90 Å and 1 Se at 1.90 Å, where Se had 2 As at 2.42 Å, and lies 1.1 Å off the site, and one Se atom has moved 1.8 Å towards the defect's site.", "The following capture's numbers are only for information, and aren't settled, since the carrier is loosely trapped, and in GaN such a one's emission came out 0.8 eV too low. At a charge of 0 the defect can capture an electron from the conduction-band bottom, which frees 1.55 eV. The atoms then move, by 4.3 amu^½ Å in mass-weighted distance, and give 0.32 eV to phonons, so the emission peaks at 1.23 eV. Of that relaxation, 0.04 eV is the correction for the cell's size, mostly for the ions' polarisation beyond it. The motion and its forces are only those within the cell. By the forces that set off that motion, the phonons' mean energy is 28 meV, and so the Huang–Rhys factor is 11. That makes the band 0.22 eV wide at half its height in the cold, and 0.32 eV at 300 K. The two states' parabolas cross 1.2 eV up, which is the classical barrier to capture without light. Any error in HSE06's gap passes into these energies.", "The remaining notes are on the crystal's structure and ground state.", "The crystal lies 21 meV per atom above another structure of this formula, a measured one (COD 9011471) in space group P2_1/c."]}, "run_times": {"this_property": ["Our DFT code, r²SCAN single point (20 atoms, 24 k-points): 25 s on 4 vCPUs (AMD EPYC).", "Our DFT code, r²SCAN single point (20 atoms, 72 k-points): 20 s on 16 vCPUs (AMD EPYC).", "Our DFT code, r²SCAN single point with band energies, 3 runs (20 atoms, 24 k-points): from 15 s (bands at 15 k-points) to 26 s (bands at 84 k-points) on 16 vCPUs (AMD EPYC), summing to 61 s.", "Our DFT code, HSE06 single point with band energies (20 atoms, 30 k-points, bands at 4 k-points): 6.8 min on 32 vCPUs (Intel Xeon).", "Our DFT code, r²SCAN single point with band energies (20 atoms, 45 k-points, bands at 4 k-points): 17 s on 16 vCPUs (Intel Xeon).", "Our DFT code, r²SCAN DFPT Γ-point phonons, permittivity and Born charges with their ground state (20 atoms, 36 k-points, further k-points of its own for the field's response): 4.5 min on 16 vCPUs (Intel Xeon).", "pydefect, finite-size charge corrections, 14 runs: 2 to 3 s each on 4 vCPUs (AMD EPYC), summing to 31 s.", "Its runs, timed or not, include those on the perfect crystal, and any on an element, but not those behind its hull of competing phases."]}}